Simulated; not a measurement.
{"formula": "ThGeO4", "space_group": "I4_1/amd", "property": "surface energy and band edges", "of": {"face": "(1 1 0)", "termination": "2 O, with ThGe at 0.93 Å beneath it as cut"}, "method": {"name": "r²SCAN on a slab, with HSE06 for the band edges that are marked so", "program": "dft", "known_error": "In our tests on ten faces, ionisation energies were on average 0.4 eV off in HSE06 and 0.8 in r²SCAN, and up to 1.1 and 1.7 too low (MgO), and seven faces' affinities 0.3 and 0.4 eV off on average, and up to 0.9 and 1.2; the surface energy is untested."}, "notes": ["The band edges are the crystal's own, and leave out the face's states in the gap.", "The cut breaks 11.9 Th–O (2.36 Å) bonds per nm², for the two new faces together.", "The slab is bare and stoichiometric. A learned potential (PET-OMat) chose its cut and starting positions, from which r²SCAN relaxed it, with its middle held. A reconstruction may have been missed.", "The values leave out spin–orbit coupling.", "The remaining notes are on the crystal's structure and ground state.", "The gap in r²SCAN is typically 20 to 30% too narrow, by our tests."], "structure": {"origin_choice": 2, "cell": {"a": 7.258, "c": 6.556}, "sites": [["Th", "4a", 0, 0.75, 0.125], ["Ge", "4b", 0, 0.25, 0.375], ["O", "16h", 0, 0.0682, 0.1981]], "relaxed_in": "r²SCAN", "starting_structure": "a measured one from the Crystallography Open Database", "slab": {"atoms": 36, "thickness_A": 15.4, "surface_cell": {"a": 6.09, "b": 6.09, "gamma": 114.9}}}, "values": {"surface_energy_J_per_m2": 1.19, "ionisation_energy_eV": 7.78, "electron_affinity_eV": 3.07, "ionisation_energy_hse06_eV": 8.55, "electron_affinity_hse06_eV": 2.72, "gap_at_face_eV": 4.28, "filled_surface_states_above_valence_top_eV": 0.43, "tensile_surface_stress_averaged_over_directions_N_per_m": 1.8, "outer_atoms_move_out_from_slab_middle_A": {"O": 0.02}}, "ground_state": {"method": "r²SCAN", "program": "dft", "energy_above_hull_meV_per_atom": 0, "magnetic_order": "none"}, "run_times": {"this_property": ["The learned potential PET-OMat, first guess at the structure, which DFT may not use (12 atoms): 9 s on 4 vCPUs (AMD EPYC).", "The learned potential PET-OMat, screening and relaxations of candidate slabs, 3 runs (at most 128 atoms): from 90 s (1 face) to 11 min (13 faces) on 16 vCPUs (AMD EPYC), summing to 15 min.", "r²SCAN relaxation in a fixed cell, 3 runs (9 k-points, cell with vacuum, 6 steps): from 20 s (24 atoms) to 46 s (60 atoms) on 4 vCPUs, summing to 1.7 min.", "r²SCAN relaxation in a fixed cell, 3 runs (9 k-points, cell with vacuum): from 18 s (36 atoms, 5 steps) to 19 s (60 atoms, 5 steps) on 16 vCPUs (AMD EPYC), summing to 55 s.", "r²SCAN single point, 9 runs: from 12 s (12 atoms, 80 k-points) to 29 s (60 atoms, 12 k-points, cell with vacuum) on 4 vCPUs, summing to 2.9 min.", "r²SCAN single point, 3 runs (16 k-points, cell with vacuum): from 14 s (36 atoms) to 23 s (60 atoms) on 16 vCPUs (AMD EPYC), summing to 55 s.", "r²SCAN single point with band energies, 3 runs (cell with vacuum): from 23 s (36 atoms, 16 k-points, bands at 20 k-points) to 59 s (60 atoms, 16 k-points, bands at 13 k-points) on 16 vCPUs (AMD EPYC), summing to 1.9 min.", "r²SCAN single point with band energies, 2 runs (12 atoms, bands at 1 k-point): 6 s (3×3×3 k-mesh) and 8 s (45 k-points) on 4 vCPUs.", "HSE06 single point with band energies (12 atoms, 3×3×3 k-mesh, bands at 2 k-points): 15 s on 16 vCPUs (AMD EPYC).", "HSE06 single point, 3 runs (4 k-points, cell with vacuum): from 17 s (24 atoms) to 30 s (36 atoms) on 16 vCPUs (AMD EPYC), summing to 76 s.", "Together these used 5.6 vCPU-hours.", "These runs were for 3 cuts of its faces together."]}}